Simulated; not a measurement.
{"series": "the passivants of one O vacancy (at O134, a vacancy of O) in a stack of amorphous SiO₂ on amorphous InGaZnO₄, by the passivant", "what_changes": "the passivant", "about": "These values are gathered from the members' own records, and the series may have further members that aren't given here. A pair of members is compared in the methods that have both. The methods disagree on it if two put it in opposite orders, each by more than any stated margin, and it's otherwise too close to tell if one is within that margin. Signs are counted likewise. A percentage is null where the mean size is within the margin. Agreement between methods doesn't show that they're right.", "quantities": [{"quantity": "the binding energy against the free atoms or radicals, in eV, with the Fermi level at mid-gap in amorphous InGaZnO₄", "methods_and_checks": ["Plane-wave PAW DFT, with waves that fade out about a cutoff of 510 eV and end at 561, the one k-point (¼, ¼, ¼) and 0.01 eV of Gaussian smearing. The meta-GGA r²SCAN and the screened hybrid HSE06 each relaxed all the atoms, at a fixed lattice. The learned potential PET-MAD proposed the forms. Each defect is in its lowest held charge, and a group such as OH is whole unless a note says otherwise. A layer's band edges are calculated apart, in the same functional on a k-mesh, and lined up by the potential at its inner atoms. They are the bulk material's, and lack a thin layer's confinement, though a monolayer's are those of the lone sheet. A crystal's have r²SCAN's shift from spin–orbit coupling, which nothing else has, and a glass's lie in the tails of its bands. Against 10 measured activation energies of H₂'s reaction with dangling bonds and of the H's loss, with zero-point terms, HSE06 was 0.35 eV off on average (16% of their size). That missed our marks, but beat predicting no change between like cases. The others' mean misses were: HISS 0.36 eV (17%), r²SCAN 0.39 eV (18%). At the Si and Ge of a channel, its barriers counted from H₂ in the gas were on average 0.33 eV too low (21%), and its energies to free an H atom 0.48 eV too high (18%). Some of the measured barriers count from H₂ dissolved in the oxide, which could move that first error by 0.1 eV (6%) either way. Those are all in Si, SiGe, SiC or SiO₂, and no other material's, passivant's or step's energy was checked. r²SCAN's anharmonic X–H stretches were on average 2.6% from 12 measured ones, some of them on free surfaces. That failed our check, as it did no better between like cases than predicting no change. Against 10 measured levels of dangling bonds at Si and SiC under SiO₂, HSE06 was 0.58 eV off on average (28% of the gap). That failed our check, as it did no better between like cases than predicting no change. On Si its +1/0 levels were on average 0.31 eV too low (28%), and its 0/−1 levels 0.13 eV too high (12%). On SiC those of a C adatom over a second-layer C, which may not be the measured centre, were 2.01 eV too high (62%). Against 46 measured levels of main-group defects in bulk crystals, placed in the middle of such stacks' channels, HSE06 gave a value for 43, and was 0.13 eV off on average (7% of the gap). That missed our marks, but beat predicting no change between like cases. Against 24 measured levels of transition metals placed likewise, HSE06 was 0.18 eV off on average (13% of the gap). That passed our check. Against 9 measured levels in insulators, which are less surely assigned, HSE06 gave a value for 7, and was 0.54 eV off on average (8% of the insulator's calculated gap), mostly too low. That missed our marks, but beat predicting no change between like cases. Against 36 measured valence offsets at insulators, HSE06 was 0.73 eV off on average (36% of their size), mostly too low. That missed our marks, but beat predicting no change between like cases. HSE06's isotropic hyperfine couplings were a median of 22% from 9 measured ones. That missed our marks, but beat predicting no change between like cases. For amorphous SiO₂ on amorphous InGaZnO₄, the HSE06 barrier for holes from amorphous InGaZnO₄ into amorphous SiO₂, as a mean over its interfaces, is 0.81 eV (51%) under one laboratory's measurement."], "members": [{"member": "2 F", "note": "At mid-gap HSE06 has the charge +2 when bare, and 0 with the passivant. Bare: In HSE06's charge +2 the atoms that have moved or rebonded reach nearly or right across the cell, so that form may need its own periodic images. Bare: In HSE06's charge +2 every held start rebonded, so that the defect left the site at which it was made, or spread into the glass. A level to a charge that stayed includes that rearrangement, which needn't be undone when the carrier returns. Bare: In charge +2 the atoms ended in different forms in HSE06 and r²SCAN, so part of their difference is one of structure. Bare: In HSE06 the far atoms' potential fits the model of charge +2 poorly, so its correction is less sure. With the passivant: In charge 0 the atoms ended in different forms in HSE06 and r²SCAN, so part of their difference is one of structure.", "HSE06": 6.46, "HISS": 6.6, "r²SCAN": 8.07}, {"member": "2 H", "note": "At mid-gap HSE06 has the charge +2 when bare, and +4 with the passivant. Bare: In HSE06's charge +2 the atoms that have moved or rebonded reach nearly or right across the cell, so that form may need its own periodic images. In HSE06's charge +4 the passivant has left the vacancy's neighbours, and bonds only to O138 and O227. That charge's energies and levels are those of the open vacancy with the passivant beside it. In HSE06's charge +3 the passivant has left the vacancy's neighbours, and bonds only to O227 and O138. That charge's energies and levels are those of the open vacancy with the passivant beside it. In HSE06's charge +2 the passivant has left the vacancy's neighbours, and bonds only to O227 and O138. That charge's energies and levels are those of the open vacancy with the passivant beside it. Bare: In HSE06's charge +2 every held start rebonded, so that the defect left the site at which it was made, or spread into the glass. A level to a charge that stayed includes that rearrangement, which needn't be undone when the carrier returns. Bare: In charge +2 the atoms ended in different forms in HSE06 and r²SCAN, so part of their difference is one of structure. Bare: In HSE06 the far atoms' potential fits the model of charge +2 poorly, so its correction is less sure. With the passivant: In r²SCAN charge +4 lies 0.88 eV lower, by its relaxation alone, once the defect has moved to a site nearby, which isn't counted here. With the passivant: In HSE06's charge +4, +3 and +2 the stack has rebonded well beyond the defect, and an atom over 5 Å away has moved by over 1 Å. Its energy and levels include that rearrangement. With the passivant: In HSE06 the far atoms' potential fits the model of charge +4, +3 and +2 poorly, so its correction is less sure.", "HSE06": 6.97, "HISS": 7.38, "r²SCAN": 6.57}, {"member": "F", "note": "At mid-gap HSE06 has the charge +2 when bare, and +1 with the passivant. Bare: In HSE06's charge +2 the atoms that have moved or rebonded reach nearly or right across the cell, so that form may need its own periodic images. Bare: In HSE06's charge +2 every held start rebonded, so that the defect left the site at which it was made, or spread into the glass. A level to a charge that stayed includes that rearrangement, which needn't be undone when the carrier returns. Bare: In charge +2 the atoms ended in different forms in HSE06 and r²SCAN, so part of their difference is one of structure. Bare: In HSE06 the far atoms' potential fits the model of charge +2 poorly, so its correction is less sure.", "HSE06": 3.69, "HISS": 3.77, "r²SCAN": 4.6}, {"member": "H", "note": "At mid-gap HSE06 has the charge +2 when bare, and +3 with the passivant. Bare: In HSE06's charge +2 the atoms that have moved or rebonded reach nearly or right across the cell, so that form may need its own periodic images. In HSE06's charge +3 the passivant has left the vacancy's neighbours, and bonds only to O133. That charge's energies and levels are those of the open vacancy with the passivant beside it. Bare: In HSE06's charge +2 the form given has rebonded, so that the defect left the site at which it was made, or spread into the glass. A level to a charge that stayed includes that rearrangement, which needn't be undone when the carrier returns. Bare: In charge +2 the atoms ended in different forms in HSE06 and r²SCAN, so part of their difference is one of structure. Bare: In HSE06 the far atoms' potential fits the model of charge +2 poorly, so its correction is less sure. With the passivant: In HSE06 these atoms have left their sites in the clean stack, by up to 2.9 Å: in charge +3, Zn44 and O232. The energies and levels of such a charge include that rearrangement. With the passivant: In charge +3 the atoms ended in different forms in HSE06 and r²SCAN, so part of their difference is one of structure. With the passivant: In HSE06's charge +3 the stack has rebonded well beyond the defect, and an atom over 5 Å away has moved by over 1 Å. Its energy and levels include that rearrangement. With the passivant: In HSE06 the far atoms' potential fits the model of charge +3 poorly, so its correction is less sure.", "HSE06": 3.75, "HISS": 3.77, "r²SCAN": 3.71}, {"member": "N", "note": "At mid-gap HSE06 has the charge +2 when bare, and +3 with the passivant. Bare: In HSE06's charge +2 the atoms that have moved or rebonded reach nearly or right across the cell, so that form may need its own periodic images. In HSE06's charge +5 the passivant has left the vacancy's neighbours, and bonds only to O218 and O95. The vacancy has itself moved or spread, so that charge's energies and levels include a rearrangement, which the bare defect's may lack. In HSE06's charge +4 the passivant has left the vacancy's neighbours, and bonds only to O218. The vacancy has itself moved or spread, so that charge's energies and levels include a rearrangement, which the bare defect's may lack. In HSE06's charge +3 the passivated vacancy has moved or spread, by the test that the bare one has. Such a charge's energies and levels include that rearrangement. Bare: In HSE06's charge +2 every held start rebonded, so that the defect left the site at which it was made, or spread into the glass. A level to a charge that stayed includes that rearrangement, which needn't be undone when the carrier returns. Bare: In charge +2 the atoms ended in different forms in HSE06 and r²SCAN, so part of their difference is one of structure. Bare: In HSE06 the far atoms' potential fits the model of charge +2 poorly, so its correction is less sure. With the passivant: In r²SCAN charge +4 lies 0.21 eV lower, by its relaxation alone, once the defect has moved to a site nearby, which isn't counted here. With the passivant: In HSE06 these atoms have left their sites in the clean stack, by up to 2.4 Å: in charge +5, Ga15, Zn42, Zn46, Zn58 and O218; in charge +4, Ga15, Zn46 and Zn58; in charge +3, N246, Ga15, Zn46, Zn58 and O218; in charge +2, N246, Ga15, Zn46 and Zn58. The energies and levels of such a charge include that rearrangement. With the passivant: In charge +3 the atoms ended in different forms in HSE06 and r²SCAN, so part of their difference is one of structure. With the passivant: In HSE06's charge +5, +4, +3 and +2 the stack has rebonded well beyond the defect, and an atom over 5 Å away has moved by over 1 Å. Its energy and levels include that rearrangement. With the passivant: In HSE06 the far atoms' potential fits the model of charge +5, +4, +3 and +2 poorly, so its correction is less sure.", "HSE06": 2.66, "HISS": 2.62, "r²SCAN": 2.98}], "agreement": {"margin": 0.05, "all methods": {"on_each_member's_sign": {"agree": 5, "disagree": 0}, "on_each_pair's_order": {"agree": 8, "disagree": 2}}, "HISS against HSE06": {"on_each_member's_sign": {"agree": 5, "disagree": 0}, "on_each_pair's_order": {"agree": 9, "disagree": 0, "too_close_to_tell": 1}, "mean_difference": 0.122, "mean_absolute_difference_as_percent_of_the_mean_size": 2.9, "mean_absolute_difference_in_changes_between_members_as_percent_of_their_mean_size": 9.0}, "r²SCAN against HSE06": {"on_each_member's_sign": {"agree": 5, "disagree": 0}, "on_each_pair's_order": {"agree": 8, "disagree": 2}, "mean_difference": 0.48, "mean_absolute_difference_as_percent_of_the_mean_size": 13.9, "mean_absolute_difference_in_changes_between_members_as_percent_of_their_mean_size": 43.6}}}, {"quantity": "the energy that passivation takes up, in eV, with atoms exchanged with their elements and the Fermi level at mid-gap in amorphous InGaZnO₄", "methods_and_checks": ["Plane-wave PAW DFT, with waves that fade out about a cutoff of 510 eV and end at 561, the one k-point (¼, ¼, ¼) and 0.01 eV of Gaussian smearing. The meta-GGA r²SCAN and the screened hybrid HSE06 each relaxed all the atoms, at a fixed lattice. The learned potential PET-MAD proposed the forms. Each defect is in its lowest held charge, and a group such as OH is whole unless a note says otherwise. A layer's band edges are calculated apart, in the same functional on a k-mesh, and lined up by the potential at its inner atoms. They are the bulk material's, and lack a thin layer's confinement, though a monolayer's are those of the lone sheet. A crystal's have r²SCAN's shift from spin–orbit coupling, which nothing else has, and a glass's lie in the tails of its bands. Against 10 measured activation energies of H₂'s reaction with dangling bonds and of the H's loss, with zero-point terms, HSE06 was 0.35 eV off on average (16% of their size). That missed our marks, but beat predicting no change between like cases. The others' mean misses were: HISS 0.36 eV (17%), r²SCAN 0.39 eV (18%). At the Si and Ge of a channel, its barriers counted from H₂ in the gas were on average 0.33 eV too low (21%), and its energies to free an H atom 0.48 eV too high (18%). Some of the measured barriers count from H₂ dissolved in the oxide, which could move that first error by 0.1 eV (6%) either way. Those are all in Si, SiGe, SiC or SiO₂, and no other material's, passivant's or step's energy was checked. r²SCAN's anharmonic X–H stretches were on average 2.6% from 12 measured ones, some of them on free surfaces. That failed our check, as it did no better between like cases than predicting no change. Against 10 measured levels of dangling bonds at Si and SiC under SiO₂, HSE06 was 0.58 eV off on average (28% of the gap). That failed our check, as it did no better between like cases than predicting no change. On Si its +1/0 levels were on average 0.31 eV too low (28%), and its 0/−1 levels 0.13 eV too high (12%). On SiC those of a C adatom over a second-layer C, which may not be the measured centre, were 2.01 eV too high (62%). Against 46 measured levels of main-group defects in bulk crystals, placed in the middle of such stacks' channels, HSE06 gave a value for 43, and was 0.13 eV off on average (7% of the gap). That missed our marks, but beat predicting no change between like cases. Against 24 measured levels of transition metals placed likewise, HSE06 was 0.18 eV off on average (13% of the gap). That passed our check. Against 9 measured levels in insulators, which are less surely assigned, HSE06 gave a value for 7, and was 0.54 eV off on average (8% of the insulator's calculated gap), mostly too low. That missed our marks, but beat predicting no change between like cases. Against 36 measured valence offsets at insulators, HSE06 was 0.73 eV off on average (36% of their size), mostly too low. That missed our marks, but beat predicting no change between like cases. HSE06's isotropic hyperfine couplings were a median of 22% from 9 measured ones. That missed our marks, but beat predicting no change between like cases. For amorphous SiO₂ on amorphous InGaZnO₄, the HSE06 barrier for holes from amorphous InGaZnO₄ into amorphous SiO₂, as a mean over its interfaces, is 0.81 eV (51%) under one laboratory's measurement."], "members": [{"member": "2 F", "note": "At mid-gap HSE06 has the charge +2 when bare, and 0 with the passivant. Bare: In HSE06's charge +2 the atoms that have moved or rebonded reach nearly or right across the cell, so that form may need its own periodic images. Bare: In HSE06's charge +2 every held start rebonded, so that the defect left the site at which it was made, or spread into the glass. A level to a charge that stayed includes that rearrangement, which needn't be undone when the carrier returns. Bare: In charge +2 the atoms ended in different forms in HSE06 and r²SCAN, so part of their difference is one of structure. Bare: In HSE06 the far atoms' potential fits the model of charge +2 poorly, so its correction is less sure. With the passivant: In charge 0 the atoms ended in different forms in HSE06 and r²SCAN, so part of their difference is one of structure.", "HSE06": -4.91, "HISS": -5.3, "r²SCAN": -6.36}, {"member": "2 H", "note": "At mid-gap HSE06 has the charge +2 when bare, and +4 with the passivant. Bare: In HSE06's charge +2 the atoms that have moved or rebonded reach nearly or right across the cell, so that form may need its own periodic images. In HSE06's charge +4 the passivant has left the vacancy's neighbours, and bonds only to O138 and O227. That charge's energies and levels are those of the open vacancy with the passivant beside it. In HSE06's charge +3 the passivant has left the vacancy's neighbours, and bonds only to O227 and O138. That charge's energies and levels are those of the open vacancy with the passivant beside it. In HSE06's charge +2 the passivant has left the vacancy's neighbours, and bonds only to O227 and O138. That charge's energies and levels are those of the open vacancy with the passivant beside it. Bare: In HSE06's charge +2 every held start rebonded, so that the defect left the site at which it was made, or spread into the glass. A level to a charge that stayed includes that rearrangement, which needn't be undone when the carrier returns. Bare: In charge +2 the atoms ended in different forms in HSE06 and r²SCAN, so part of their difference is one of structure. Bare: In HSE06 the far atoms' potential fits the model of charge +2 poorly, so its correction is less sure. With the passivant: In r²SCAN charge +4 lies 0.88 eV lower, by its relaxation alone, once the defect has moved to a site nearby, which isn't counted here. With the passivant: In HSE06's charge +4, +3 and +2 the stack has rebonded well beyond the defect, and an atom over 5 Å away has moved by over 1 Å. Its energy and levels include that rearrangement. With the passivant: In HSE06 the far atoms' potential fits the model of charge +4, +3 and +2 poorly, so its correction is less sure.", "HSE06": -2.44, "HISS": -2.85, "r²SCAN": -1.9}, {"member": "F", "note": "At mid-gap HSE06 has the charge +2 when bare, and +1 with the passivant. Bare: In HSE06's charge +2 the atoms that have moved or rebonded reach nearly or right across the cell, so that form may need its own periodic images. Bare: In HSE06's charge +2 every held start rebonded, so that the defect left the site at which it was made, or spread into the glass. A level to a charge that stayed includes that rearrangement, which needn't be undone when the carrier returns. Bare: In charge +2 the atoms ended in different forms in HSE06 and r²SCAN, so part of their difference is one of structure. Bare: In HSE06 the far atoms' potential fits the model of charge +2 poorly, so its correction is less sure.", "HSE06": -2.91, "HISS": -3.12, "r²SCAN": -3.74}, {"member": "H", "note": "At mid-gap HSE06 has the charge +2 when bare, and +3 with the passivant. Bare: In HSE06's charge +2 the atoms that have moved or rebonded reach nearly or right across the cell, so that form may need its own periodic images. In HSE06's charge +3 the passivant has left the vacancy's neighbours, and bonds only to O133. That charge's energies and levels are those of the open vacancy with the passivant beside it. Bare: In HSE06's charge +2 the form given has rebonded, so that the defect left the site at which it was made, or spread into the glass. A level to a charge that stayed includes that rearrangement, which needn't be undone when the carrier returns. Bare: In charge +2 the atoms ended in different forms in HSE06 and r²SCAN, so part of their difference is one of structure. Bare: In HSE06 the far atoms' potential fits the model of charge +2 poorly, so its correction is less sure. With the passivant: In HSE06 these atoms have left their sites in the clean stack, by up to 2.9 Å: in charge +3, Zn44 and O232. The energies and levels of such a charge include that rearrangement. With the passivant: In charge +3 the atoms ended in different forms in HSE06 and r²SCAN, so part of their difference is one of structure. With the passivant: In HSE06's charge +3 the stack has rebonded well beyond the defect, and an atom over 5 Å away has moved by over 1 Å. Its energy and levels include that rearrangement. With the passivant: In HSE06 the far atoms' potential fits the model of charge +3 poorly, so its correction is less sure.", "HSE06": -1.48, "HISS": -1.51, "r²SCAN": -1.38}, {"member": "N", "note": "At mid-gap HSE06 has the charge +2 when bare, and +3 with the passivant. Bare: In HSE06's charge +2 the atoms that have moved or rebonded reach nearly or right across the cell, so that form may need its own periodic images. In HSE06's charge +5 the passivant has left the vacancy's neighbours, and bonds only to O218 and O95. The vacancy has itself moved or spread, so that charge's energies and levels include a rearrangement, which the bare defect's may lack. In HSE06's charge +4 the passivant has left the vacancy's neighbours, and bonds only to O218. The vacancy has itself moved or spread, so that charge's energies and levels include a rearrangement, which the bare defect's may lack. In HSE06's charge +3 the passivated vacancy has moved or spread, by the test that the bare one has. Such a charge's energies and levels include that rearrangement. Bare: In HSE06's charge +2 every held start rebonded, so that the defect left the site at which it was made, or spread into the glass. A level to a charge that stayed includes that rearrangement, which needn't be undone when the carrier returns. Bare: In charge +2 the atoms ended in different forms in HSE06 and r²SCAN, so part of their difference is one of structure. Bare: In HSE06 the far atoms' potential fits the model of charge +2 poorly, so its correction is less sure. With the passivant: In r²SCAN charge +4 lies 0.21 eV lower, by its relaxation alone, once the defect has moved to a site nearby, which isn't counted here. With the passivant: In HSE06 these atoms have left their sites in the clean stack, by up to 2.4 Å: in charge +5, Ga15, Zn42, Zn46, Zn58 and O218; in charge +4, Ga15, Zn46 and Zn58; in charge +3, N246, Ga15, Zn46, Zn58 and O218; in charge +2, N246, Ga15, Zn46 and Zn58. The energies and levels of such a charge include that rearrangement. With the passivant: In charge +3 the atoms ended in different forms in HSE06 and r²SCAN, so part of their difference is one of structure. With the passivant: In HSE06's charge +5, +4, +3 and +2 the stack has rebonded well beyond the defect, and an atom over 5 Å away has moved by over 1 Å. Its energy and levels include that rearrangement. With the passivant: In HSE06 the far atoms' potential fits the model of charge +5, +4, +3 and +2 poorly, so its correction is less sure.", "HSE06": 2.24, "HISS": 2.07, "r²SCAN": 1.81}], "agreement": {"margin": 0.05, "all methods": {"on_each_member's_sign": {"agree": 5, "disagree": 0}, "on_each_pair's_order": {"agree": 10, "disagree": 0}}, "HISS against HSE06": {"on_each_member's_sign": {"agree": 5, "disagree": 0}, "on_each_pair's_order": {"agree": 10, "disagree": 0}, "mean_difference": -0.242, "mean_absolute_difference_as_percent_of_the_mean_size": 8.7, "mean_absolute_difference_in_changes_between_members_as_percent_of_their_mean_size": 6.2}, "r²SCAN against HSE06": {"on_each_member's_sign": {"agree": 5, "disagree": 0}, "on_each_pair's_order": {"agree": 10, "disagree": 0}, "mean_difference": -0.414, "mean_absolute_difference_as_percent_of_the_mean_size": 24.0, "mean_absolute_difference_in_changes_between_members_as_percent_of_their_mean_size": 31.2}}}, {"quantity": "the level +4/+3 with the passivant, in eV over the valence edge of amorphous InGaZnO₄", "methods_and_checks": ["Plane-wave PAW DFT, with waves that fade out about a cutoff of 510 eV and end at 561, the one k-point (¼, ¼, ¼) and 0.01 eV of Gaussian smearing. The meta-GGA r²SCAN and the screened hybrid HSE06 each relaxed all the atoms, at a fixed lattice. The learned potential PET-MAD proposed the forms. Each defect is in its lowest held charge, and a group such as OH is whole unless a note says otherwise. A layer's band edges are calculated apart, in the same functional on a k-mesh, and lined up by the potential at its inner atoms. They are the bulk material's, and lack a thin layer's confinement, though a monolayer's are those of the lone sheet. A crystal's have r²SCAN's shift from spin–orbit coupling, which nothing else has, and a glass's lie in the tails of its bands. Against 10 measured activation energies of H₂'s reaction with dangling bonds and of the H's loss, with zero-point terms, HSE06 was 0.35 eV off on average (16% of their size). That missed our marks, but beat predicting no change between like cases. The others' mean misses were: HISS 0.36 eV (17%), r²SCAN 0.39 eV (18%). At the Si and Ge of a channel, its barriers counted from H₂ in the gas were on average 0.33 eV too low (21%), and its energies to free an H atom 0.48 eV too high (18%). Some of the measured barriers count from H₂ dissolved in the oxide, which could move that first error by 0.1 eV (6%) either way. Those are all in Si, SiGe, SiC or SiO₂, and no other material's, passivant's or step's energy was checked. r²SCAN's anharmonic X–H stretches were on average 2.6% from 12 measured ones, some of them on free surfaces. That failed our check, as it did no better between like cases than predicting no change. Against 10 measured levels of dangling bonds at Si and SiC under SiO₂, HSE06 was 0.58 eV off on average (28% of the gap). That failed our check, as it did no better between like cases than predicting no change. On Si its +1/0 levels were on average 0.31 eV too low (28%), and its 0/−1 levels 0.13 eV too high (12%). On SiC those of a C adatom over a second-layer C, which may not be the measured centre, were 2.01 eV too high (62%). Against 46 measured levels of main-group defects in bulk crystals, placed in the middle of such stacks' channels, HSE06 gave a value for 43, and was 0.13 eV off on average (7% of the gap). That missed our marks, but beat predicting no change between like cases. Against 24 measured levels of transition metals placed likewise, HSE06 was 0.18 eV off on average (13% of the gap). That passed our check. Against 9 measured levels in insulators, which are less surely assigned, HSE06 gave a value for 7, and was 0.54 eV off on average (8% of the insulator's calculated gap), mostly too low. That missed our marks, but beat predicting no change between like cases. Against 36 measured valence offsets at insulators, HSE06 was 0.73 eV off on average (36% of their size), mostly too low. That missed our marks, but beat predicting no change between like cases. HSE06's isotropic hyperfine couplings were a median of 22% from 9 measured ones. That missed our marks, but beat predicting no change between like cases. For amorphous SiO₂ on amorphous InGaZnO₄, the HSE06 barrier for holes from amorphous InGaZnO₄ into amorphous SiO₂, as a mean over its interfaces, is 0.81 eV (51%) under one laboratory's measurement."], "members": [{"member": "2 H", "note": "In HSE06 these two charges are never the lowest together. In HSE06's charge +4 the passivant has left the vacancy's neighbours, and bonds only to O138 and O227. That charge's energies and levels are those of the open vacancy with the passivant beside it. In HSE06's charge +3 the passivant has left the vacancy's neighbours, and bonds only to O227 and O138. That charge's energies and levels are those of the open vacancy with the passivant beside it. In HSE06's charge +2 the passivant has left the vacancy's neighbours, and bonds only to O227 and O138. That charge's energies and levels are those of the open vacancy with the passivant beside it. Bare: In HSE06's charge +2 every held start rebonded, so that the defect left the site at which it was made, or spread into the glass. A level to a charge that stayed includes that rearrangement, which needn't be undone when the carrier returns. Bare: In charge +2 the atoms ended in different forms in HSE06 and r²SCAN, so part of their difference is one of structure. Bare: In HSE06 the far atoms' potential fits the model of charge +2 poorly, so its correction is less sure. With the passivant: In r²SCAN charge +4 lies 0.88 eV lower, by its relaxation alone, once the defect has moved to a site nearby, which isn't counted here. With the passivant: In HSE06's charge +4, +3 and +2 the stack has rebonded well beyond the defect, and an atom over 5 Å away has moved by over 1 Å. Its energy and levels include that rearrangement. With the passivant: In HSE06 the far atoms' potential fits the model of charge +4, +3 and +2 poorly, so its correction is less sure.", "HSE06": 2.99, "HISS": 3.73, "TASK": 2.36, "r²SCAN": 2.09}, {"member": "N", "note": "In HSE06's charge +5 the passivant has left the vacancy's neighbours, and bonds only to O218 and O95. The vacancy has itself moved or spread, so that charge's energies and levels include a rearrangement, which the bare defect's may lack. In HSE06's charge +4 the passivant has left the vacancy's neighbours, and bonds only to O218. The vacancy has itself moved or spread, so that charge's energies and levels include a rearrangement, which the bare defect's may lack. In HSE06's charge +3 the passivated vacancy has moved or spread, by the test that the bare one has. Such a charge's energies and levels include that rearrangement. Bare: In HSE06's charge +2 every held start rebonded, so that the defect left the site at which it was made, or spread into the glass. A level to a charge that stayed includes that rearrangement, which needn't be undone when the carrier returns. Bare: In charge +2 the atoms ended in different forms in HSE06 and r²SCAN, so part of their difference is one of structure. Bare: In HSE06 the far atoms' potential fits the model of charge +2 poorly, so its correction is less sure. With the passivant: In r²SCAN charge +4 lies 0.21 eV lower, by its relaxation alone, once the defect has moved to a site nearby, which isn't counted here. With the passivant: In HSE06 these atoms have left their sites in the clean stack, by up to 2.4 Å: in charge +5, Ga15, Zn42, Zn46, Zn58 and O218; in charge +4, Ga15, Zn46 and Zn58; in charge +3, N246, Ga15, Zn46, Zn58 and O218; in charge +2, N246, Ga15, Zn46 and Zn58. The energies and levels of such a charge include that rearrangement. With the passivant: In charge +3 the atoms ended in different forms in HSE06 and r²SCAN, so part of their difference is one of structure. With the passivant: In HSE06's charge +5, +4, +3 and +2 the stack has rebonded well beyond the defect, and an atom over 5 Å away has moved by over 1 Å. Its energy and levels include that rearrangement. With the passivant: In HSE06 the far atoms' potential fits the model of charge +5, +4, +3 and +2 poorly, so its correction is less sure.", "HSE06": 1.13, "HISS": 1.58, "TASK": -0.02, "r²SCAN": 0.31}], "agreement": {"margin": 0.05, "HISS against HSE06": {"on_each_member's_sign": {"agree": 2, "disagree": 0}, "on_each_pair's_order": {"agree": 1, "disagree": 0}, "mean_difference": 0.595, "mean_absolute_difference_as_percent_of_the_mean_size": 28.9, "mean_absolute_difference_in_changes_between_members_as_percent_of_their_mean_size": 15.6}, "TASK against HSE06": {"on_each_member's_sign": {"agree": 1, "disagree": 0, "too_close_to_tell": 1}, "on_each_pair's_order": {"agree": 1, "disagree": 0}, "mean_difference": -0.89, "mean_absolute_difference_as_percent_of_the_mean_size": 43.2, "mean_absolute_difference_in_changes_between_members_as_percent_of_their_mean_size": 28.0}, "r²SCAN against HSE06": {"on_each_member's_sign": {"agree": 2, "disagree": 0}, "on_each_pair's_order": {"agree": 1, "disagree": 0}, "mean_difference": -0.86, "mean_absolute_difference_as_percent_of_the_mean_size": 41.7, "mean_absolute_difference_in_changes_between_members_as_percent_of_their_mean_size": 4.3}}}, {"quantity": "the level +3/+2 with the passivant, in eV over the valence edge of amorphous InGaZnO₄", "methods_and_checks": ["Plane-wave PAW DFT, with waves that fade out about a cutoff of 510 eV and end at 561, the one k-point (¼, ¼, ¼) and 0.01 eV of Gaussian smearing. The meta-GGA r²SCAN and the screened hybrid HSE06 each relaxed all the atoms, at a fixed lattice. The learned potential PET-MAD proposed the forms. Each defect is in its lowest held charge, and a group such as OH is whole unless a note says otherwise. A layer's band edges are calculated apart, in the same functional on a k-mesh, and lined up by the potential at its inner atoms. They are the bulk material's, and lack a thin layer's confinement, though a monolayer's are those of the lone sheet. A crystal's have r²SCAN's shift from spin–orbit coupling, which nothing else has, and a glass's lie in the tails of its bands. Against 10 measured activation energies of H₂'s reaction with dangling bonds and of the H's loss, with zero-point terms, HSE06 was 0.35 eV off on average (16% of their size). That missed our marks, but beat predicting no change between like cases. The others' mean misses were: HISS 0.36 eV (17%), r²SCAN 0.39 eV (18%). At the Si and Ge of a channel, its barriers counted from H₂ in the gas were on average 0.33 eV too low (21%), and its energies to free an H atom 0.48 eV too high (18%). Some of the measured barriers count from H₂ dissolved in the oxide, which could move that first error by 0.1 eV (6%) either way. Those are all in Si, SiGe, SiC or SiO₂, and no other material's, passivant's or step's energy was checked. r²SCAN's anharmonic X–H stretches were on average 2.6% from 12 measured ones, some of them on free surfaces. That failed our check, as it did no better between like cases than predicting no change. Against 10 measured levels of dangling bonds at Si and SiC under SiO₂, HSE06 was 0.58 eV off on average (28% of the gap). That failed our check, as it did no better between like cases than predicting no change. On Si its +1/0 levels were on average 0.31 eV too low (28%), and its 0/−1 levels 0.13 eV too high (12%). On SiC those of a C adatom over a second-layer C, which may not be the measured centre, were 2.01 eV too high (62%). Against 46 measured levels of main-group defects in bulk crystals, placed in the middle of such stacks' channels, HSE06 gave a value for 43, and was 0.13 eV off on average (7% of the gap). That missed our marks, but beat predicting no change between like cases. Against 24 measured levels of transition metals placed likewise, HSE06 was 0.18 eV off on average (13% of the gap). That passed our check. Against 9 measured levels in insulators, which are less surely assigned, HSE06 gave a value for 7, and was 0.54 eV off on average (8% of the insulator's calculated gap), mostly too low. That missed our marks, but beat predicting no change between like cases. Against 36 measured valence offsets at insulators, HSE06 was 0.73 eV off on average (36% of their size), mostly too low. That missed our marks, but beat predicting no change between like cases. HSE06's isotropic hyperfine couplings were a median of 22% from 9 measured ones. That missed our marks, but beat predicting no change between like cases. For amorphous SiO₂ on amorphous InGaZnO₄, the HSE06 barrier for holes from amorphous InGaZnO₄ into amorphous SiO₂, as a mean over its interfaces, is 0.81 eV (51%) under one laboratory's measurement."], "members": [{"member": "2 H", "note": "In HSE06 these two charges are never the lowest together. In HSE06's charge +4 the passivant has left the vacancy's neighbours, and bonds only to O138 and O227. That charge's energies and levels are those of the open vacancy with the passivant beside it. In HSE06's charge +3 the passivant has left the vacancy's neighbours, and bonds only to O227 and O138. That charge's energies and levels are those of the open vacancy with the passivant beside it. In HSE06's charge +2 the passivant has left the vacancy's neighbours, and bonds only to O227 and O138. That charge's energies and levels are those of the open vacancy with the passivant beside it. Bare: In HSE06's charge +2 every held start rebonded, so that the defect left the site at which it was made, or spread into the glass. A level to a charge that stayed includes that rearrangement, which needn't be undone when the carrier returns. Bare: In charge +2 the atoms ended in different forms in HSE06 and r²SCAN, so part of their difference is one of structure. Bare: In HSE06 the far atoms' potential fits the model of charge +2 poorly, so its correction is less sure. With the passivant: In r²SCAN charge +4 lies 0.88 eV lower, by its relaxation alone, once the defect has moved to a site nearby, which isn't counted here. With the passivant: In HSE06's charge +4, +3 and +2 the stack has rebonded well beyond the defect, and an atom over 5 Å away has moved by over 1 Å. Its energy and levels include that rearrangement. With the passivant: In HSE06 the far atoms' potential fits the model of charge +4, +3 and +2 poorly, so its correction is less sure.", "HSE06": 1.52, "HISS": 2.15, "TASK": 0.53, "r²SCAN": 0.64}, {"member": "N", "note": "In HSE06 these two charges are never the lowest together. In HSE06's charge +5 the passivant has left the vacancy's neighbours, and bonds only to O218 and O95. The vacancy has itself moved or spread, so that charge's energies and levels include a rearrangement, which the bare defect's may lack. In HSE06's charge +4 the passivant has left the vacancy's neighbours, and bonds only to O218. The vacancy has itself moved or spread, so that charge's energies and levels include a rearrangement, which the bare defect's may lack. In HSE06's charge +3 the passivated vacancy has moved or spread, by the test that the bare one has. Such a charge's energies and levels include that rearrangement. Bare: In HSE06's charge +2 every held start rebonded, so that the defect left the site at which it was made, or spread into the glass. A level to a charge that stayed includes that rearrangement, which needn't be undone when the carrier returns. Bare: In charge +2 the atoms ended in different forms in HSE06 and r²SCAN, so part of their difference is one of structure. Bare: In HSE06 the far atoms' potential fits the model of charge +2 poorly, so its correction is less sure. With the passivant: In r²SCAN charge +4 lies 0.21 eV lower, by its relaxation alone, once the defect has moved to a site nearby, which isn't counted here. With the passivant: In HSE06 these atoms have left their sites in the clean stack, by up to 2.4 Å: in charge +5, Ga15, Zn42, Zn46, Zn58 and O218; in charge +4, Ga15, Zn46 and Zn58; in charge +3, N246, Ga15, Zn46, Zn58 and O218; in charge +2, N246, Ga15, Zn46 and Zn58. The energies and levels of such a charge include that rearrangement. With the passivant: In charge +3 the atoms ended in different forms in HSE06 and r²SCAN, so part of their difference is one of structure. With the passivant: In HSE06's charge +5, +4, +3 and +2 the stack has rebonded well beyond the defect, and an atom over 5 Å away has moved by over 1 Å. Its energy and levels include that rearrangement. With the passivant: In HSE06 the far atoms' potential fits the model of charge +5, +4, +3 and +2 poorly, so its correction is less sure.", "HSE06": 1.95, "HISS": 2.44, "TASK": 1.36, "r²SCAN": 1.01}], "agreement": {"margin": 0.05, "HISS against HSE06": {"on_each_member's_sign": {"agree": 2, "disagree": 0}, "on_each_pair's_order": {"agree": 1, "disagree": 0}, "mean_difference": 0.56, "mean_absolute_difference_as_percent_of_the_mean_size": 32.3, "mean_absolute_difference_in_changes_between_members_as_percent_of_their_mean_size": 32.6}, "TASK against HSE06": {"on_each_member's_sign": {"agree": 2, "disagree": 0}, "on_each_pair's_order": {"agree": 1, "disagree": 0}, "mean_difference": -0.79, "mean_absolute_difference_as_percent_of_the_mean_size": 45.5, "mean_absolute_difference_in_changes_between_members_as_percent_of_their_mean_size": 93.0}, "r²SCAN against HSE06": {"on_each_member's_sign": {"agree": 2, "disagree": 0}, "on_each_pair's_order": {"agree": 1, "disagree": 0}, "mean_difference": -0.91, "mean_absolute_difference_as_percent_of_the_mean_size": 52.4, "mean_absolute_difference_in_changes_between_members_as_percent_of_their_mean_size": 14.0}}}]}